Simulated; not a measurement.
{"material": "I4/mmm In(110) on P2/c ScNbO₄(11-1)", "family": "metals on semiconductors and insulators", "design": {"substrate": "ScNbO4", "film": "In", "fit": 1}, "method": "One abrupt interface between two stoichiometric slabs in vacuum, at 0 K, with the film strained to the substrate. Indices are on the axes of each space group's standard setting. Each crystal was relaxed beforehand in r²SCAN+rVV10 in VASP. The learned potential PET-MAD ranked its faces and endings, and with D3 chose the arrangement, and but for magnetic metals and some other magnets set the film's thinning and inner displacements and each slab's far face, which DFT holds as they are. r²SCAN+rVV10 in our DFT code (PAW, 480 eV, dipole correction) relaxed up to 6 Å on each side of the interface, and the same atoms of each slab alone, for up to three pairs of endings. The values are those of the pair with the highest work of separation less the cost of its two cuts, which is the potential's less what the bare slabs gain in DFT. Band edges are those of the unstrained bulk crystals in HSE06, plus any spin–orbit shift from r²SCAN in VASP, lined up by the atoms' potentials in each slab's middle, and followed to the interface along any field there.", "check_against_measurements": {"summary": "The barriers were compared with published measurements on 249 pairs, whatever face was measured and with a pair's two barriers related by its measured gap, and were 0.45 eV off for electrons and 0.53 for holes (root mean square), with the largest misses on wide gaps. Their differences between two substrates under one metal beat predicting none, though for electrons only narrowly without the gaps of over 5 eV, but those between two metals on one substrate didn't: they were 0.44 eV off against 0.38, though 70% of those measured at 0.2 eV or more had the right sign. The works were compared with those of 62 pairs, mostly from liquid drops on ceramics or glass and then raised by 28% (the median by which the solid metals' calculated surface energies exceed their liquids' measured surface tensions), and were 0.76 J/m² too high on average, most of all on nitrides, SiC and diamond, and their differences were worse than predicting none (1.04 against 0.54 J/m²). The dipole is unchecked. Where two metals' barriers were calculated to differ by 0.65 eV or more, the measured difference was typically a third of that, so a ranking of metals is the calculation's, and may not hold in real contacts. The 25 electron barriers that were calculated at 0.6 eV or less, with 1.5 eV or more for holes, were 0.5 eV too low on average. About a fifth of the library was added after this comparison: most of its magnets, ordered alloys and semimetals, every crystal of over 24 atoms, and those with Pr, Nd or a noble gas. Eleven electron barriers with those metals, seven of them Cr's, were then 0.77 eV off, or 0.43 without Cr on BN, which was 2.2 eV too low. Three more were stopped unfinished.", "properties": {"electron barrier": {"bar": "missed, with an error in a change of substrate of 0.63 eV, against a bar of 0.40 and 1.31 for predicting no change", "least_change_taken_as_resolved": "0.65 eV"}, "hole barrier": {"bar": "missed, with an error in a change of substrate of 0.80 eV, against a bar of 0.40 and 1.71 for predicting no change", "least_change_taken_as_resolved": "0.8 eV"}}, "failed": {"a barrier's change between two metals on one substrate": "an error of 0.44 eV, against a bar of 0.40 and 0.38 for predicting no change", "work of separation": "an error in a change of 1.04 J/m², against a bar of 0.45 and 0.54 for predicting no change"}}, "warnings": ["Nothing tests how far the two crystals would react in time, or whether this interface could be grown. Other faces, endings or oxygen contents can give very different values."], "caution": "Some of these results are doubtful; see the notes after them.", "substrate": {"formula": "ScNbO4", "space_group": "P2/c", "face": "(11-1)", "cells_in_the_ending": 1, "outer_planes_before_relaxing": "O₂, O at 0.4 Å, ScNbO₂ at 1.1 Å, ScNb at 1.4 Å", "on_the_relaxed_bare_face": "each element's outermost atom lies at a depth of 0.0 Å for O, 0.9 Å for Sc and 1.0 Å for Nb", "hse06_gap_eV": 5.14, "r2scan_rvv10_gap_without_spin_orbit_coupling_eV": 4.0, "spin_orbit_coupling_included": true, "bare_ionisation_energy_eV": 8.43, "bare_electron_affinity_eV": 3.3}, "film": {"formula": "In", "space_group": "I4/mmm", "face": "(110)", "cells_in_the_ending": 1, "outer_planes_before_relaxing": "In, In at 2.3 Å", "note": "The lattice lengths are the unstrained crystal's, and the bare levels the strained film's.", "bare_work_function_eV": 4.16}, "fit": "4 cells of In(110) on 1 of ScNbO₄(11-1), with [1-1-1] along [101], in 46.4 Å² and 104 atoms; the film is strained by +4.6% and +0.4% in the plane and −4.0% along its normal", "values": {"electron_barrier_eV": 0.8, "hole_barrier_eV": 4.34, "work_of_separation_J_per_m2": 0.53, "shortest_distance_across_A": 2.32, "interface_dipole_eV": 0.06}, "standard_errors": {}, "definitions": {"electron_barrier_eV": "The substrate's conduction edge less the Fermi level.", "hole_barrier_eV": "The Fermi level less the substrate's valence edge.", "work_of_separation_J_per_m2": "The energy to part the interface into two relaxed slabs, with the film still strained.", "shortest_distance_across_A": "The shortest distance between an atom of the substrate and one of the film.", "interface_dipole_eV": "How far joining raises the film's levels against the substrate's, from where a common vacuum level puts them."}, "search": ["the learned potential PET-MAD, with D3's dispersion, relaxed 32 placings, and has a work of separation of 0.58 J/m² for this one", "ScNbO₄ ends, before relaxing and in one cell of its face, in O₂, O at 0.4 Å, ScNbO₂ at 1.1 Å, ScNb at 1.4 Å"], "other_endings": [], "bonding": "shortest distance across 2.32 Å (In–O, the film's atom first); contacts within 1.17 times their covalent radii and 0.7 Å of both atoms' shortest: In–O 4.3 per nm² at 2.32–2.36 Å, In–Nb 2.2 per nm² at 3.27 Å, In–Sc 4.3 per nm² at 3.56–3.63 Å", "structure": {"cell_A": [[6.937, 0.0, 0.0], [3.275, 6.683, 0.0], [0.0, 0.0, 44.8]], "symbols": "O O O Sc Nb O O Nb Sc O O O O O O Sc Nb O O Nb Sc O O O O O O Sc Nb O O Nb Sc O O O O O O Sc Nb O O Nb Sc O O O O O O Sc Nb O O Nb Sc O O O O O O Sc Nb O O Nb Sc O O O O O O Sc Nb O O Nb Sc O O O In In In In In In In In In In In In In In In In In In In In", "substrate_atoms": 84, "positions_from_the_learned_potential_A": [[3.68, 4.52, 6.84], [6.36, 4.61, 6.94], [8.74, 6.64, 7.06], [6.82, 6.51, 7.7], [5.2, 3.46, 7.81], [1.51, 0.43, 7.61], [3.75, 2.01, 7.72], [3.24, 5.96, 7.92], [1.8, 2.49, 8.18], [6.64, 2.4, 8.56], [8.82, 4.45, 8.84], [4.72, 4.61, 9.18], [7.01, 6.41, 9.71], [9.8, 6.53, 9.87], [1.93, 1.85, 10.11], [6.8, 1.72, 10.62], [8.49, 5.07, 10.65], [4.78, 2.27, 10.77], [7.03, 3.9, 10.96], [3.38, 1.08, 11.1], [5.02, 4.44, 11.17], [2.96, 4.3, 11.62], [5.19, 6.35, 11.85], [8.01, 6.45, 12.03], [7.03, 1.6, 12.72], [2.9, 1.71, 12.9], [5.16, 3.75, 13.14], [3.13, 3.61, 13.67], [1.5, 0.27, 13.68], [8.04, 4.15, 13.78], [3.33, 5.77, 13.96], [6.6, 2.97, 14.07], [8.24, 6.31, 14.08], [6.21, 6.17, 14.6], [5.2, 1.52, 14.85], [1.07, 1.64, 15.03], [3.36, 3.47, 15.72], [6.18, 3.58, 15.9], [8.44, 5.62, 16.14], [6.41, 5.48, 16.67], [4.77, 2.13, 16.68], [4.38, 6.01, 16.78], [3.33, 0.96, 16.96], [2.94, 4.84, 17.07], [1.3, 1.49, 17.08], [6.21, 1.36, 17.6], [8.47, 3.39, 17.85], [4.35, 3.5, 18.03], [6.64, 5.34, 18.72], [9.45, 5.45, 18.9], [1.5, 0.8, 19.14], [6.41, 0.67, 19.67], [8.05, 4.0, 19.67], [4.38, 1.2, 19.78], [6.61, 2.83, 19.96], [2.94, 0.02, 20.07], [4.58, 3.36, 20.07], [2.55, 3.22, 20.6], [4.81, 5.26, 20.85], [7.62, 5.37, 21.03], [6.64, 0.52, 21.74], [2.52, 0.62, 21.93], [4.76, 2.68, 22.16], [2.71, 2.54, 22.59], [4.35, 5.87, 22.64], [7.63, 3.1, 22.8], [2.92, 4.71, 22.99], [6.19, 1.91, 23.08], [7.83, 5.25, 23.06], [5.79, 5.1, 23.64], [4.82, 0.44, 23.86], [0.71, 0.58, 24.03], [3.01, 2.4, 24.64], [5.83, 2.5, 24.92], [8.0, 4.55, 25.23], [5.91, 4.44, 25.58], [4.42, 1.01, 25.72], [3.94, 4.94, 25.94], [6.19, 6.55, 26.06], [2.49, 3.6, 25.99], [0.86, 0.42, 26.0], [5.85, 0.32, 26.65], [1.32, 2.27, 26.84], [4.06, 2.44, 26.98], [5.27, 2.05, 37.96], [6.95, 3.72, 35.72], [5.27, 2.06, 33.48], [6.99, 3.78, 31.39], [5.3, 2.45, 28.88], [1.8, 2.05, 37.96], [3.49, 3.72, 35.72], [1.8, 2.06, 33.48], [3.49, 3.53, 31.21], [1.51, 2.0, 29.11], [8.64, 5.4, 37.96], [7.05, 0.38, 35.72], [8.64, 5.4, 33.48], [0.27, 0.1, 31.2], [8.99, 5.17, 28.85], [5.17, 5.4, 37.96], [3.58, 0.38, 35.72], [5.17, 5.4, 33.48], [4.07, 0.39, 30.9], [5.57, 5.51, 29.0]], "relaxed_positions_A": [[3.68, 4.52, 6.84], [6.36, 4.61, 6.94], [8.74, 6.64, 7.06], [6.82, 6.51, 7.7], [5.2, 3.46, 7.81], [1.51, 0.43, 7.61], [3.75, 2.01, 7.72], [3.24, 5.96, 7.92], [1.8, 2.49, 8.18], [6.64, 2.4, 8.56], [8.82, 4.45, 8.84], [4.72, 4.61, 9.18], [7.01, 6.41, 9.71], [9.8, 6.53, 9.87], [1.93, 1.85, 10.11], [6.8, 1.72, 10.62], [8.49, 5.07, 10.65], [4.78, 2.27, 10.77], [7.03, 3.9, 10.96], [3.38, 1.08, 11.1], [5.02, 4.44, 11.17], [2.96, 4.3, 11.62], [5.19, 6.35, 11.85], [8.01, 6.45, 12.03], [7.03, 1.6, 12.72], [2.9, 1.71, 12.9], [5.16, 3.75, 13.14], [3.13, 3.61, 13.67], [1.5, 0.27, 13.68], [8.04, 4.15, 13.78], [3.33, 5.77, 13.96], [6.6, 2.97, 14.07], [8.24, 6.31, 14.08], [6.21, 6.17, 14.6], [5.2, 1.52, 14.85], [1.07, 1.64, 15.03], [3.36, 3.47, 15.72], [6.18, 3.58, 15.9], [8.44, 5.62, 16.14], [6.41, 5.48, 16.67], [4.77, 2.13, 16.68], [4.38, 6.01, 16.78], [3.33, 0.96, 16.96], [2.94, 4.84, 17.07], [1.3, 1.49, 17.08], [6.21, 1.36, 17.6], [8.47, 3.39, 17.85], [4.35, 3.5, 18.03], [6.64, 5.34, 18.72], [9.45, 5.45, 18.9], [1.5, 0.8, 19.14], [6.41, 0.67, 19.67], [8.05, 4.0, 19.67], [4.38, 1.2, 19.78], [6.61, 2.83, 19.96], [2.94, 0.02, 20.07], [4.58, 3.36, 20.07], [2.55, 3.22, 20.6], [4.81, 5.26, 20.85], [7.62, 5.37, 21.03], [6.65, 0.52, 21.71], [2.52, 0.62, 21.9], [4.77, 2.68, 22.13], [2.73, 2.53, 22.62], [4.35, 5.88, 22.66], [7.64, 3.07, 22.79], [2.92, 4.7, 22.97], [6.19, 1.89, 23.08], [7.83, 5.23, 23.09], [5.79, 5.09, 23.63], [4.84, 0.42, 23.84], [0.7, 0.56, 24.03], [3.03, 2.4, 24.63], [5.82, 2.51, 24.89], [7.99, 4.53, 25.2], [5.91, 4.44, 25.61], [4.4, 1.02, 25.72], [3.94, 4.92, 25.91], [6.18, 6.53, 26.03], [2.47, 3.59, 26.01], [0.84, 0.39, 26.04], [5.83, 0.32, 26.62], [1.3, 2.25, 26.79], [4.03, 2.41, 26.98], [5.31, 2.1, 38.05], [7.0, 3.76, 35.8], [5.31, 2.1, 33.56], [7.04, 3.95, 31.39], [5.37, 2.49, 28.87], [1.84, 2.1, 38.05], [3.53, 3.76, 35.8], [1.84, 2.1, 33.56], [3.6, 3.58, 31.28], [1.54, 2.0, 29.12], [8.68, 5.44, 38.05], [7.09, 0.42, 35.8], [8.68, 5.44, 33.56], [0.21, 0.16, 31.33], [9.01, 5.12, 28.87], [5.21, 5.44, 38.05], [3.63, 0.42, 35.8], [5.21, 5.44, 33.56], [4.06, 0.4, 30.75], [5.33, 5.53, 29.02]], "largest_force_eV_per_A": 0.074}, "notes_on_the_results": {"known_limit": "Against measurements of liquid metals on crystals with a gap, this method's works of separation did worse than predicting no change. They are those of ideal, clean faces, and can be many times the measured ones, above all on diamond, SiC and nitrides. ", "warnings": ["The calculated cell of In differs in shape from its measured one by over 5%, so the fit and the strains may not be the real crystal's."]}, "run_times": ["structure search with the learned potential PET-MAD and D3 (104 atoms): 239 s on 16 vCPUs (AMD EPYC).", "r²SCAN+rVV10 potentials and edges of a bulk crystal in our DFT code (12 atoms): 5 s on 16 vCPUs (AMD EPYC).", "HSE06 band edges of a bulk crystal in our DFT code (12 atoms): 7 s on 16 vCPUs (AMD EPYC).", "r²SCAN+rVV10 relaxation of a slab in our DFT code, 3 runs (20 to 104 atoms): 47 to 460 s each on 16 vCPUs (AMD EPYC, Intel Xeon).", "r²SCAN+rVV10 single point of a slab in our DFT code, 3 runs (20 to 104 atoms): 21 to 265 s each on 16 vCPUs (AMD EPYC)."]}